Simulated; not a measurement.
{"material": "amorphous Zn₅₅In₃₇Sn₈ oxide", "family": "amorphous oxide semiconductors", "design": {"base": "Zn", "second": "Sn", "second_percent": 8, "third": "In", "third_percent": 37, "fourth": null, "fourth_percent": 0}, "nominal_atomic_percent": {"In": 16.34, "O": 55.85, "Sn": 3.53, "Zn": 24.28}, "method": "One cell of this glass, which learned potentials quenched from the melt and DFT then relaxed. One cell's values scatter about the glass's. Springs kept the hot anions from pairing. So fast a quench leaves more disorder than a real glass has, and the composition may really crystallise or unmix. VASP then calculated the cells in r²SCAN+rVV10 at one k-point, without spin. A cell counts as relaxed if no force is over 0.15 eV/Å. A learned potential proposes how the ions follow a strain or a field, and directions in which it slides are pinned. That can leave one cell's modulus a fifth too high. The moduli are Voigt's averages, an upper bound. Neighbours are counted within 1.32 times the cation's usual distance to its three nearest anions, and their means are over the cations. The mean bond length averages each kind of bond's median. The formation energy is from the elements' crystals and molecules, whose runs had their own cutoff and k-meshes, with no correction. The electrons' responses are plain r²SCAN's. ε∞ is from our DFT code, by perturbation theory on a 3×3×3 mesh, with the cells as VASP had relaxed them. The ions' part of κ is VASP's, with Born charges from a finite field at one k-point. The spectrum is VASP's, of independent electrons on a 3×3×3 mesh, with the empty bands raised by HSE06's shift. Tauc's line is fitted where α is 30,000 to 200,000 per cm, and no gap is given where it ends well below the cells' lowest transitions. The index is at 633 nm, from our DFT code's ε∞, with that spectrum's dispersion.", "check_against_measurements": {"summary": "Against measurements on dense films and bulk glasses of oxides and oxynitrides, this method's mean error, and its root-mean-square error in a change, were: density 1% low and 5% (45 cases); Young's modulus 18% low and 21% (29 cases); index 1% high and 3% (34 cases); dielectric constant κ 3% low and 37% (76 cases); Tauc gap 13% low and 23% (31 cases, and 1 with no value). Over amorphous materials of all sorts, they were 1% high and 2% for 50 bond lengths, and 1% high and 13% for 53 coordination numbers. No formation energy or thermal conductivity was compared. Those cases had ε∞ from VASP's finite field at one k-point, so the index and κ with our DFT code's ε∞ haven't been compared with measurements.", "properties": {"density": {"bar": "met", "least_change_taken_as_resolved": "12%"}, "Young's modulus": {"bar": "missed, with an error in a change of 21% (23% among films), against a bar of 11% and 64% for predicting no change", "least_change_taken_as_resolved": "26%"}, "refractive index": {"bar": "missed, with an error in a change of 4.1% among films, against a bar of 3.5% and 19% for predicting no change", "least_change_taken_as_resolved": "7%"}, "dielectric constant κ": {"bar": "missed, with an error in a change of 37% (45% among films), against a bar of 15% and 90% for predicting no change", "least_change_taken_as_resolved": "57%"}, "mean bond length": {"bar": "missed, with an error in a change of 2.7% among films, against a bar of 2% and 22% for predicting no change", "least_change_taken_as_resolved": "4%"}, "mean coordination number": {"bar": "missed, with an error in a change of 13% (15% among films), against a bar of 10% and 69% for predicting no change", "least_change_taken_as_resolved": "17%"}}}, "atoms_in_the_cell": {"In": 16, "O": 56, "Sn": 4, "Zn": 24}, "density_g_per_cm3": 6.151, "youngs_modulus_gpa": 99.684, "mean_coordination": 4.727, "mean_bond_length_angstrom": 2.059, "formation_energy_ev_per_atom": -1.648, "static_dielectric_constant": 12.697, "refractive_index": 2.202, "bulk_modulus_gpa": 99.805, "shear_modulus_gpa": 37.376, "electronic_dielectric_constant": 4.436, "hse06_gap_between_levels_at_gamma_ev": 2.152, "failures": [], "structure_from_the_learned_potential": {"cubic_cell_side_angstrom": 10.903, "positions_angstrom": {"In": [[9.07, 1.812, 3.421], [7.625, 9.157, 9.024], [9.317, 5.921, 8.016], [7.165, 1.054, 6.377], [5.08, 10.063, 0.035], [7.195, 5.056, 2.753], [10.122, 7.455, 0.287], [9.528, 10.052, 6.306], [3.715, 3.917, 3.391], [4.814, 6.994, 1.888], [3.76, 0.669, 5.744], [4.916, 2.102, 9.08], [3.203, 1.315, 1.494], [0.322, 1.307, 0.161], [5.999, 3.733, 5.674], [1.706, 6.612, 2.853]], "O": [[3.607, 7.588, 3.59], [3.891, 8.666, 0.988], [2.402, 5.147, 4.643], [10.661, 6.955, 9.188], [9.226, 1.178, 6.859], [4.053, 0.912, 10.537], [9.29, 5.495, 0.434], [3.288, 5.392, 1.808], [7.117, 10.361, 10.82], [4.011, 3.905, 10.019], [5.885, 7.426, 5.697], [1.897, 4.419, 7.976], [1.242, 2.275, 5.741], [8.004, 7.836, 10.638], [4.777, 5.033, 6.729], [6.439, 2.557, 7.553], [5.463, 5.021, 3.938], [8.332, 3.484, 2.134], [2.151, 8.893, 9.253], [3.704, 1.691, 7.498], [10.587, 2.147, 1.973], [6.111, 5.526, 1.013], [2.224, 2.412, 2.992], [0.392, 8.975, 6.531], [5.327, 9.336, 8.982], [10.534, 5.905, 6.218], [0.801, 8.142, 3.954], [9.667, 9.837, 8.603], [9.287, 1.712, 10.333], [7.534, 0.757, 2.353], [8.505, 6.26, 3.696], [6.633, 2.565, 10.289], [7.323, 5.174, 8.925], [9.644, 9.13, 1.509], [6.46, 8.149, 2.554], [9.924, 3.35, 4.668], [4.745, 6.711, 8.686], [5.747, 0.044, 5.006], [7.356, 10.042, 7.044], [1.644, 10.86, 0.976], [4.66, 0.011, 2.318], [0.841, 3.738, 0.098], [1.195, 7.405, 0.967], [3.891, 9.592, 6.563], [7.585, 5.018, 6.248], [2.751, 7.248, 6.614], [0.755, 1.725, 8.959], [4.958, 2.709, 2.011], [7.915, 7.484, 7.692], [8.933, 8.767, 4.767], [0.356, 4.996, 2.825], [4.577, 2.377, 4.686], [2.559, 10.53, 4.375], [10.29, 0.232, 4.228], [9.67, 3.791, 8.094], [7.259, 2.282, 4.616]], "Sn": [[10.182, 4.074, 1.465], [6.36, 6.25, 7.386], [5.875, 1.304, 3.335], [3.711, 8.382, 8.166]], "Zn": [[3.708, 5.033, 8.404], [4.115, 6.486, 5.235], [7.878, 3.265, 8.893], [1.164, 1.011, 4.129], [10.265, 9.409, 3.248], [5.819, 9.284, 6.099], [7.716, 1.261, 0.451], [0.382, 8.622, 8.439], [7.351, 7.746, 4.254], [9.13, 5.047, 5.028], [10.296, 2.738, 6.457], [5.525, 3.763, 0.442], [2.56, 4.529, 0.281], [3.708, 9.444, 3.101], [0.389, 3.773, 9.132], [10.395, 7.54, 5.26], [7.725, 9.047, 1.372], [1.583, 5.653, 6.481], [2.048, 8.846, 5.462], [1.966, 2.408, 7.549], [2.04, 9.008, 0.314], [9.879, 0.844, 8.706], [0.953, 3.734, 4.239], [7.48, 6.023, 10.622]]}}, "structure_relaxed_by_dft": {"cubic_cell_side_angstrom": 10.885, "positions_angstrom": {"In": [[9.053, 1.795, 3.419], [7.614, 9.154, 9.009], [9.295, 5.909, 7.995], [7.156, 1.057, 6.363], [5.066, 10.046, 0.041], [7.189, 5.042, 2.74], [10.098, 7.437, 0.281], [9.513, 10.037, 6.294], [3.713, 3.911, 3.387], [4.808, 6.979, 1.9], [3.729, 0.678, 5.722], [4.92, 2.104, 9.063], [3.201, 1.322, 1.483], [0.329, 1.307, 0.164], [5.987, 3.731, 5.667], [1.704, 6.594, 2.849]], "O": [[3.598, 7.574, 3.586], [3.883, 8.639, 0.989], [2.403, 5.145, 4.633], [10.643, 6.93, 9.173], [9.21, 1.181, 6.848], [4.056, 0.921, 10.52], [9.268, 5.474, 0.428], [3.286, 5.381, 1.808], [7.102, 10.354, 10.792], [3.999, 3.895, 10.002], [5.872, 7.417, 5.688], [1.891, 4.402, 7.968], [1.264, 2.254, 5.732], [7.993, 7.828, 10.619], [4.769, 5.025, 6.724], [6.432, 2.557, 7.54], [5.455, 5.026, 3.931], [8.31, 3.458, 2.123], [2.145, 8.901, 9.242], [3.706, 1.665, 7.496], [10.577, 2.124, 1.984], [6.096, 5.527, 1.015], [2.221, 2.418, 2.974], [0.39, 8.958, 6.515], [5.315, 9.332, 8.963], [10.517, 5.882, 6.204], [0.804, 8.127, 3.941], [9.653, 9.821, 8.596], [9.276, 1.737, 10.328], [7.527, 0.726, 2.356], [8.501, 6.248, 3.677], [6.626, 2.564, 10.274], [7.303, 5.164, 8.906], [9.642, 9.12, 1.495], [6.451, 8.135, 2.546], [9.912, 3.33, 4.66], [4.735, 6.714, 8.678], [5.732, 0.049, 4.992], [7.343, 10.029, 7.031], [1.648, 10.839, 0.979], [4.653, 0.014, 2.305], [0.843, 3.722, 0.105], [1.188, 7.365, 0.956], [3.862, 9.585, 6.538], [7.572, 5.019, 6.232], [2.743, 7.232, 6.618], [0.753, 1.712, 8.952], [4.967, 2.71, 2.016], [7.907, 7.482, 7.678], [8.916, 8.746, 4.762], [0.349, 4.986, 2.823], [4.563, 2.382, 4.683], [2.543, 10.518, 4.345], [10.261, 0.223, 4.239], [9.657, 3.786, 8.074], [7.249, 2.288, 4.602]], "Sn": [[10.164, 4.054, 1.463], [6.345, 6.248, 7.378], [5.865, 1.299, 3.327], [3.698, 8.381, 8.149]], "Zn": [[3.697, 5.038, 8.396], [4.105, 6.472, 5.224], [7.877, 3.257, 8.883], [1.15, 1.009, 4.094], [10.253, 9.386, 3.241], [5.801, 9.277, 6.08], [7.701, 1.27, 0.458], [0.386, 8.601, 8.423], [7.338, 7.73, 4.249], [9.118, 5.029, 5.01], [10.295, 2.732, 6.455], [5.521, 3.765, 0.441], [2.555, 4.527, 0.28], [3.693, 9.431, 3.09], [0.387, 3.776, 9.125], [10.38, 7.518, 5.249], [7.716, 9.052, 1.374], [1.584, 5.634, 6.471], [2.049, 8.834, 5.448], [1.97, 2.387, 7.557], [2.026, 8.98, 0.324], [9.847, 0.852, 8.696], [0.954, 3.72, 4.238], [7.455, 6.018, 10.599]]}}, "run_times": ["r²SCAN response to a field in our DFT code, 4 runs (97 to 100 atoms): 27 to 33 s each on one H100."]}